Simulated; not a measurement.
{"formula": "C14H17FO4", "space_group": "P-1", "property": "spin–orbit splittings at the band edges", "method": {"name": "r²SCAN with spin–orbit coupling", "program": "dft", "known_error": "In our tests on 11 semiconductors with no atom heavier than tellurium, r²SCAN's split-off energies were typically 5% under the measured ones (in Carrier and Wei, arXiv:cond-mat/0403409), while its gaps are usually too narrow, and its spin splittings have had only one test against measurement (Sakano et al., arXiv:1205.3005)."}, "notes": ["The bands, and so the gap, were made self-consistent with spin–orbit coupling, with no atom moved.", "The crystal has an inversion, which with time reversal keeps every level twofold, so no band's spins are split.", "Coordinates of k are in the reciprocal axes of the conventional cell.", "The remaining notes are on the crystal's structure and ground state.", "In a crystal of molecules, the gap in r²SCAN+rVV10 was typically 35 to 45% narrower than by G₀W₀ in our tests."], "structure": {"cell": {"a": 7.084, "b": 7.798, "c": 11.633, "alpha": 88.36, "beta": 77.19, "gamma": 73.85}, "sites": [["C", "2i", 0.038, 0.2279, 0.2914], ["C", "2i", 0.0387, 0.5884, 0.7127], ["C", "2i", 0.0752, 0.8763, 0.7373], ["C", "2i", 0.1574, 0.1681, 0.9877], ["C", "2i", 0.221, 0.5088, 0.7452], ["C", "2i", 0.2533, 0.8073, 0.7731], ["C", "2i", 0.2732, 0.2601, 0.5355], ["C", "2i", 0.2875, 0.2916, 0.9675], ["C", "2i", 0.302, 0.3088, 0.7456], ["C", "2i", 0.3221, 0.6219, 0.7802], ["C", "2i", 0.3907, 0.7347, 0.4339], ["C", "2i", 0.4132, 0.2199, 0.6216], ["C", "2i", 0.4265, 0.6255, 0.1679], ["C", "2i", 0.4262, 0.2604, 0.8408], ["H", "2i", 0.0466, 0.4972, 0.3091], ["H", "2i", 0.0925, 0.8645, 0.0271], ["H", "2i", 0.1808, 0.166, 0.3143], ["H", "2i", 0.1334, 0.2239, 0.5692], ["H", "2i", 0.1724, 0.2552, 0.7714], ["H", "2i", 0.1948, 0.4302, 0.9797], ["H", "2i", 0.2344, 0.4013, 0.5142], ["H", "2i", 0.2671, 0.8044, 0.3932], ["H", "2i", 0.3069, 0.6682, 0.2467], ["H", "2i", 0.3503, 0.1833, 0.4532], ["H", "2i", 0.3368, 0.8922, 0.7979], ["H", "2i", 0.3452, 0.7744, 0.5274], ["H", "2i", 0.3592, 0.6438, 0.091], ["H", "2i", 0.3838, 0.2647, 0.0313], ["H", "2i", 0.3833, 0.9545, 0.1174], ["H", "2i", 0.4095, 0.5909, 0.4281], ["H", "2i", 0.4495, 0.0761, 0.6354], ["O", "2i", 0.0207, 0.7684, 0.0363], ["O", "2i", 0.2158, 0.0133, 0.0198], ["O", "2i", 0.4617, 0.9207, 0.178], ["O", "2i", 0.4842, 0.5632, 0.8299], ["F", "2i", 0.0043, 0.0561, 0.7332]], "relaxed_in": "r²SCAN+rVV10", "starting_structure": "a measured one from the Crystallography Open Database"}, "values": {"r²SCAN_gap_without_the_coupling_eV": 3.74, "r²SCAN_gap_with_the_coupling_eV": 3.74, "valence_top_at": "zone-boundary point k = (0, 0.5, −0.5)", "conduction_bottom_at": "zone-boundary point k = (0, 0.5, 0)", "valence_spin_splitting_meV": 0, "valence_spin_splitting_coefficient_α_eV_Å": 0, "conduction_spin_splitting_meV": 0, "conduction_spin_splitting_coefficient_α_eV_Å": 0}, "ground_state": {"method": "r²SCAN+rVV10", "program": "dft", "energy_above_hull_meV_per_atom": 171, "magnetic_order": "none"}, "notes_on_the_results": {"notes": ["Without the coupling, neither edge is a threefold level that lies clear of the other bands, so no split-off energy is given.", "The remaining notes are on the crystal's structure and ground state.", "Its volume ends 7% smaller than in the measured structure from which it began. The calculation leaves out thermal and zero-point expansion."]}, "run_times": {"this_property": ["r²SCAN single point, 2 runs (72 atoms): 14 s (18 k-points) and 29 s (80 k-points) on 16 vCPUs (Intel Xeon).", "r²SCAN single point with band energies, 2 runs (72 atoms, 18 k-points): 20 s (bands at 45 k-points) and 64 s (bands at 103 k-points) on 16 vCPUs (Intel Xeon).", "r²SCAN+SOC single point with band energies (72 atoms, 18 k-points, with a search for the band edges over many further k-points): 37 s on 16 vCPUs (Intel Xeon).", "Together these used 44 vCPU-minutes."]}}